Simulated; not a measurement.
{"formula": "CeO", "space_group": "Fm-3m", "property": "altermagnetism and spin splitting", "method": {"name": "r²SCAN+U (U = 1 eV on Ce)", "program": "dft", "known_error": "Its classing of a given order agreed with a second analysis for all 137 antiferromagnets in our tests, so it is as sure as the calculated order and structure."}, "notes": ["These values belong to the calculated collinear order, which may well not be the real one, and another order would have others.", "The remaining notes are on the crystal's structure and ground state.", "r²SCAN+U can choose the wrong magnetic order, or give one to a crystal that really has none."], "caution": "The crystal's structure or ground state is in some doubt; see the notes after the results.", "structure": {"cell": {"a": 5.064}, "sites": [["Ce", "4a", 0, 0, 0], ["O", "4b", 0.5, 0.5, 0.5]], "relaxed_in": "r²SCAN+U (U = 1 eV on Ce)", "starting_structure": "a calculated one from the Materials Project"}, "values": {"is_altermagnet": false, "largest_spin_moment_within_a_sphere_μB": 0.93}, "ground_state": {"method": "r²SCAN+U", "program": "dft", "energy_above_hull_meV_per_atom": 0, "magnetic_order": "antiferromagnetic"}, "notes_on_the_results": {"notes": ["In the calculated order, spins are opposed in 2/3 of the Ce–Ce pairs at 3.58 Å and in 1/3 at 5.06 Å. The real crystal's pattern can be another.", "It isn't an altermagnet, since a translation takes one spin's atoms to the other's, which makes the two spins' bands the same at every k-point. None of the orders that were searched is one.", "The remaining notes are on the crystal's structure and ground state.", "The lowest calculated mixture of competing phases rests on the fitted energy of Ce, with which that metal's compounds are usually off by 0.1 eV for each of its atoms, and seldom by over 0.3. Alloys and other metal-rich compounds of Ce are left out in r²SCAN+U, and one of them might lower the mixture.", "The crystal comes out as a metal with its U, which suits insulators: a U favours moments, and an order of charges or orbitals that would open a gap can be missed."]}}